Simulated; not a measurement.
{"formula": "ScFeNiAl", "space_group": "F-43m", "property": "Bader charges", "method": {"name": "r²SCAN, with Bader's analysis of the density", "program": "our DFT code", "known_error": "In our tests on over 100 crystals, our DFT code's and VASP's mean charges of an element differed by 0.01 e in the median, and by about 0.3 e at most, in perchlorates, where our DFT code's match a calculation with all the electrons."}, "notes": ["A Bader charge is not an oxidation state: in a salt it's usually smaller, and in an alloy it also counts how the atoms share the space.", "Our own script averages the atoms' charges, and gives any maximum of the density on a bond between two like atoms of a non-metal or metalloid to those atoms.", "Electrons between the atoms, as in an electride, count as an atom's unless the density has a maximum there.", "The remaining notes are on the crystal's structure and ground state.", "r²SCAN puts the magnetic metals Cr, Fe and Co too low in energy beside many of their compounds, so one that has been made can seem unstable, most of all where that element is among its competing phases.", "r²SCAN can give a metal moments that are too large, or that the real one lacks, and can choose the wrong order."], "caution": "The crystal's structure or ground state is in some doubt; see the notes after the results.", "structure": {"cell": {"a": 6.076}, "sites": [["Sc", "4a", 0, 0, 0], ["Fe", "4c", 0.25, 0.25, 0.25], ["Ni", "4d", 0.75, 0.75, 0.75], ["Al", "4b", 0.5, 0.5, 0.5]], "relaxed_in": "r²SCAN", "starting_structure": "a calculated one from the Open Quantum Materials Database"}, "values": {"mean_charges_e": {"Sc": 1.45, "Fe": -1.02, "Ni": -1.41, "Al": 0.98}, "mean_basin_volumes_Å3": {"Sc": 9.9, "Fe": 17.6, "Ni": 18.1, "Al": 10.4}}, "ground_state": {"method": "r²SCAN", "program": "our DFT code", "energy_above_hull_meV_per_atom": 148, "magnetic_order": "antiferromagnetic"}, "notes_on_the_results": {"notes": ["The remaining notes are on the crystal's structure and ground state.", "In its magnetic order, a distortion strains the crystal by up to 1.7%, which is averaged out in the structure that is given."]}, "run_times": {"this_property": ["Our DFT code, r²SCAN single point with Bader charges (16 atoms, 1,024 k-points, spin-polarised): 2.7 min on 16 vCPUs (Intel Xeon)."]}}